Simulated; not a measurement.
{"formula": "HfVMn4", "space_group": "R3m", "property": "magnetic ground state among collinear orders", "method": {"name": "r²SCAN", "program": "dft", "known_error": "On metals of V to Ni other than oxides and halides in our tests, it told rightly whether a magnet has a net moment or is an antiferromagnet in 82 of 96, made strong magnets' net moments 14% too large on average, and gave moments to 13 of 22 that have no magnetic order. Its competing phases and elements may have used any of our builds. Put on one zero, their energies agreed within 0.13 meV per atom in nine of ten, but about one magnetic run in fifty ended in another state."}, "notes": ["The moments are spins alone, and a site's is that within a sphere whose radius is about 0.4 of its atom's shortest bond.", "A label such as Mn1 counts that element's sites, in the structure's order.", "The values with spin–orbit coupling rest on a further run, with no atom moved and the spins started along c. All the others leave it out.", "The polarisation is averaged over about 0.1 eV.", "Moments that are too large can reverse the polarisation's sign, as they do in iron.", "In our tests r²SCAN made most magnetic metals' net moments too large, a few by over half. A weak moment can be several times too large, and even a large one may not be real.", "r²SCAN's large moments on Mn made several metals' volumes over 5% too large in our tests."], "caution": "Some of these results are doubtful; see the notes after them.", "values": {"magnetic_order": "ferrimagnetic", "kind_of_order_is_decided_in_this_method": true, "net_moment_μB_per_formula_unit": 3.9, "magnetisation_T": 0.51, "site_moments_μB": {"Hf": -0.23, "V": -2.13, "Mn1": -2.65, "Mn2": 3.07}, "spin_polarisation_at_fermi_level_percent": 9, "with_spin_orbit": {"sizes_of_spin_moments_μB": {"Hf": 0.23, "V": 2.14, "Mn": {"from": 2.65, "to": 3.06}}, "net_spin_moment_μB_per_formula_unit": 3.84}, "without_it_on_the_same_k_points": {"sizes_of_spin_moments_μB": {"Hf": 0.24, "V": 2.14, "Mn": {"from": 2.65, "to": 3.06}}, "net_spin_moment_μB_per_formula_unit": 3.84}, "list_of_orders": [{"order": "spins opposed in 1/3 of the Mn–Mn pairs at 2.51 Å and 2/3 of the Mn–V pairs at 2.94 Å", "energy_meV_per_magnetic_atom": -48}, {"order": "the ground state's order (spins opposed in half of the Mn–Mn pairs at 2.51 Å and 3/4 of the Mn–V pairs at 2.94 Å)", "energy_meV_per_magnetic_atom": -43}, {"order": "spins opposed in 2/3 of the Mn–Mn pairs at 2.51 Å and half of the Mn–V pairs at 2.94 Å", "energy_meV_per_magnetic_atom": -18.7}, {"order": "Mn opposed to V (spins opposed in none of the Mn–Mn pairs at 2.51 Å and all of the Mn–V pairs at 2.94 Å)", "energy_meV_per_magnetic_atom": 0}]}, "structure": {"cell": {"a": 5.117, "c": 11.791}, "sites": [["Hf", "3a", 0, 0, 0], ["V", "3a", 0, 0, 0.2547], ["Mn", "3a", 0, 0, 0.6282], ["Mn", "9b", 0.1669, 0.8331, 0.4614]], "relaxed_in": "r²SCAN", "starting_structure": "a calculated one from the Alexandria database"}, "ground_state": {"method": "r²SCAN", "program": "dft", "energy_above_hull_meV_per_atom": 140}, "notes_on_the_results": {"notes": ["By their coarse meshes of k-points, the list's energies can be several meV off.", "The crystal's relaxation began in space group F-43m with 6 atoms in the primitive cell, and didn't keep that symmetry.", "Spins are opposed in all of the Mn1–Mn2 pairs at 2.46 Å and in none of the Mn2–Mn2 pairs at 2.56 Å.", "This is the lowest state found from 25 collinear starts. The list's distances and energies, per V or Mn atom, are from rougher runs with fewer k-points, on one structure from earlier in the search, far from the final one. With the two compared states relaxed and with the full k-points, this state lies 55 meV per V or Mn atom below the state that parallel spins led to. The order that is lowest in the list has no final run to set against this one, so the pattern of the opposed spins is in doubt. Some spins of a parallel start turned over by themselves, so there is no relaxed parallel state to compare with. The list leaves out further states, from +38 up."]}}